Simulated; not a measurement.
{"formula": "BaSrMgWO6", "space_group": "F-43m", "property": "electronic permittivity and Born charges", "method": {"name": "HSE06 perturbation theory, with the ions held, on the structure from r²SCAN", "program": "dft", "known_error": "In our tests of HSE06 on 19 crystals without moments, the electronic permittivity was typically 2% from the measured one, and at worst 35% too low."}, "notes": ["The indices and the reflectance, at normal incidence, hold well below the gap and above the vibrations, and the polarisability is by Clausius and Mossotti's relation.", "Tensors have x along a and y in the plane of a and b, and a Born tensor is that of the atom at its site's listed position, with a row for each direction of the field.", "The structure's stability wasn't tested in HSE06.", "The values leave out spin–orbit coupling.", "The remaining notes are on the crystal's structure and ground state.", "In a wide-gap oxide of Ti, V, Nb, Ta, Mo or W, the gap in r²SCAN is typically 0 to 15% below the measured edge of absorption, by our tests."], "values": {"electronic_permittivity": 3.97, "refractive_index": 1.99, "principal_refractive_indices": [1.991, 1.991, 1.991], "birefringence": 0.0, "reflectance_below_the_gap": 0.11, "electronic_polarisability_Å3_per_formula_unit": 15.3, "electronic_permittivity_tensor": [[3.97, 0, 0], [0, 3.97, 0], [0, 0, 3.97]], "born_charges_e": [{"site": "Ba", "mean": 2.77}, {"site": "Sr", "mean": 2.59}, {"site": "Mg", "mean": 2.83}, {"site": "W", "mean": 6.69}, {"site": "O", "mean": -2.48, "tensor": [[-3.73, 0, 0], [0, -1.86, 0.1], [0, 0.1, -1.86]]}]}, "structure": {"cell": {"a": 8.017}, "sites": [["Ba", "4a", 0, 0, 0], ["Sr", "4b", 0.5, 0.5, 0.5], ["Mg", "4c", 0.25, 0.25, 0.25], ["W", "4d", 0.75, 0.75, 0.75], ["O", "24g", 0.5101, 0.25, 0.25]], "relaxed_in": "r²SCAN", "starting_structure": "a calculated one from the Materials Project"}, "ground_state": {"method": "r²SCAN", "program": "dft", "energy_above_hull_meV_per_atom": 11, "magnetic_order": "none"}, "run_times": {"this_property": ["HSE06 single point (10 atoms, 3×3×3 k-mesh): 9 s on 16 vCPUs (AMD EPYC).", "HSE06 DFPT permittivity and Born charges with their ground state (10 atoms, 3×3×3 k-mesh, further k-points of its own for the field's response): 20 s on 16 vCPUs (AMD EPYC).", "Together these used 7.7 vCPU-minutes."]}}